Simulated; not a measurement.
{"formula": "Fe2Pt9In", "space_group": "P4/mmm", "property": "electric field gradients and quadrupole couplings", "method": {"name": "r²SCAN", "program": "dft", "known_error": "These runs use the DFT code's usual PAW data, as the ground state did."}, "notes": ["The gradients are for atoms at rest. Vzz is the tensor's principal value of largest size. A coupling is the size of eQVzz/h, for the isotope's tabulated quadrupole moment Q (Stone, IAEA, INDC(NDS)-0833, 2021). A site's number counts its element's sites in the structure's order.", "Spin–orbit coupling is left out, which can move the gradients at and beside Pt and In. In our tests it moved some heavy elements' by next to nothing, and Bi's in Bi₂Se₃ by over half.", "The gradients are those of the magnetic state, whose order, uneven filling of the orbitals or slight distortion can give a site a gradient or an asymmetry that the structure's symmetry forbids. Where it makes a site's atoms differ, the largest is given. An NQR line leaves out the hyperfine field of that order, which would split it.", "The remaining notes are on the crystal's structure and ground state.", "r²SCAN can give a metal moments that are too large, or that the real one lacks, and can choose the wrong order."], "caution": "Some of these results are doubtful; see the notes after them.", "structure": {"cell": {"a": 3.941, "c": 11.722}, "sites": [["Fe", "2g", 0, 0, 0.3371], ["Pt", "1c", 0.5, 0.5, 0], ["Pt", "2e", 0, 0.5, 0.5], ["Pt", "2h", 0.5, 0.5, 0.3381], ["Pt", "4i", 0, 0.5, 0.1779], ["In", "1a", 0, 0, 0]], "relaxed_in": "r²SCAN", "starting_structure": "a calculated one from the Alexandria database"}, "values": {"sites": {"Fe": {"Vzz_1e21_V_per_m2": -0.07, "asymmetry": 0.0}, "Pt1": {"Vzz_1e21_V_per_m2": -10.8, "asymmetry": 0.0, "Vzz_axis": "along c"}, "Pt2": {"Vzz_1e21_V_per_m2": -4.51, "asymmetry": 0.21, "Vzz_axis": "at right angles to c"}, "Pt3": {"Vzz_1e21_V_per_m2": -5.04, "asymmetry": 0.0, "Vzz_axis": "along c"}, "Pt4": {"Vzz_1e21_V_per_m2": -8.23, "asymmetry": 0.12, "Vzz_axis": "at right angles to c"}, "In": {"Vzz_1e21_V_per_m2": 1.82, "asymmetry": 0.0, "isotope": "115In", "quadrupole_coupling_size_MHz": 34.0, "highest_NQR_line_MHz": 5.66}}}, "ground_state": {"method": "r²SCAN", "program": "dft", "energy_above_hull_meV_per_atom": 0, "magnetic_order": "antiferromagnetic"}, "notes_on_the_results": {"notes": ["By Löwdin's projections in the DFT code, Pt1's d orbitals hold 9.07 electrons, and dxy + dx²−y² − (dxz + dyz)/2 − dz² is +0.04, with z along the axis of Vzz; Pt3's d orbitals hold 8.98 electrons, and dxy + dx²−y² − (dxz + dyz)/2 − dz² is +0.07, with z along the axis of Vzz; Pt4's d orbitals hold 9.01 electrons, and dxy + dx²−y² − (dxz + dyz)/2 − dz² is +0.06, with z along the axis of Vzz. These counts move charge from anions to cations, so they compare only between sites with like neighbours, and to about 0.03 electron. A positive imbalance makes Vzz more positive, but uneven p orbitals, which aren't counted, often outweigh it.", "The gradient at Pt1, Pt2, Pt3 and Pt4 is what is left of large parts that cancel.", "At Fe and In, a coarser mesh of k-points may change the gradient by up to a quarter, or by 0.04 × 10²¹ V/m² where it is small.", "We haven't compared a gradient at Pt1, Pt2, Pt3 and Pt4 with measurement, so the known error doesn't cover it."]}, "run_times": {"this_property": ["r²SCAN single point with electric field gradients (12 atoms, 1,014 k-points, spin-polarised): 2.0 min on 16 vCPUs (Intel Xeon).", "r²SCAN single point with electric field gradients on a coarser k-mesh as a check (12 atoms, 486 k-points, spin-polarised): 2.4 min on 4 vCPUs (Intel Xeon).", "r²SCAN single point (12 atoms, 800 k-points, spin-polarised): 97 s on 16 vCPUs (AMD EPYC).", "Together these used 67 vCPU-minutes."]}}